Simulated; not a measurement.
{"formula": "CsCuAuS2", "space_group": "Cmme", "property": "band gap", "method": {"name": "HSE06, without phonons or spin–orbit coupling", "program": "dft", "known_error": "In our tests HSE06 left no gap in two magnets that are measured to have one of about 1 eV or more."}, "notes": ["The calculation keeps the crystal's symmetry, so it could miss a gap that needs orbitals or charges to order, or atoms to pair."], "caution": "The crystal's structure or ground state is in some doubt; see the notes after the results.", "structure": {"cell": {"a": 5.815, "b": 12.65, "c": 6.74}, "sites": [["Cs", "4g", 0, 0.25, 0.2499], ["Cu", "4a", 0.25, 0, 0], ["Au", "4d", 0, 0, 0.5], ["S", "8m", 0, 0.0906, 0.7992]], "relaxed_in": "r²SCAN+rVV10", "starting_structure": "a calculated one from the Alexandria database"}, "values": {"band_gap_eV": 0.0, "sizes_of_the_largest_moments_within_atomic_spheres_μB": {"Cu": 0.32, "S": 0.16}}, "ground_state": {"method": "r²SCAN+rVV10", "program": "dft", "energy_above_hull_meV_per_atom": 31, "band_gap_eV": 0.0, "band_gap_with_spin_orbit_eV": 0.0, "magnetic_order": "antiferromagnetic"}, "notes_on_the_results": {"notes": ["The remaining notes are on the crystal's structure and ground state.", "DFT often gives a metal weak moments that the real one lacks, so this one's may not be real."]}, "run_times": {"this_property": ["HSE06 single point with band energies (20 atoms, 45 k-points, bands at 9 k-points, spin-polarised): 1.9 min on 32 vCPUs (Intel Xeon).", "PBEsol+U single point (20 atoms, 16 k-points, spin-polarised): 15 s on 4 vCPUs (Intel Xeon).", "HSE06 single point (20 atoms, 45 k-points, spin-polarised): 56 s on 32 vCPUs (Intel Xeon).", "Together these used 90 vCPU-minutes."]}}